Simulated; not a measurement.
{"formula": "Cu4ZnS4", "space_group": "I-42m", "property": "Bader charges", "method": {"name": "r²SCAN, with Bader's analysis of the density", "program": "our DFT code", "known_error": "In our tests on over 100 crystals, our DFT code's and VASP's mean charges of an element differed by 0.01 e in the median, and by about 0.3 e at most, in perchlorates, where our DFT code's match a calculation with all the electrons."}, "notes": ["A Bader charge is not an oxidation state: in a salt it's usually smaller, and in an alloy it also counts how the atoms share the space.", "Our own script averages the atoms' charges, and gives any maximum of the density on a bond between two like atoms of a non-metal or metalloid to those atoms.", "Electrons between the atoms, as in an electride, count as an atom's unless the density has a maximum there."], "values": {"mean_charges_e": {"Cu": 0.59, "Zn": 0.89, "S": -0.81}, "mean_basin_volumes_Å3": {"Cu": 12.9, "Zn": 10.8, "S": 22.3}}, "structure": {"cell": {"a": 5.329, "c": 10.676}, "sites": [["Cu", "4c", 0, 0.5, 0], ["Cu", "4e", 0, 0, 0.2477], ["Zn", "2a", 0, 0, 0], ["S", "8i", 0.2446, 0.2446, 0.3727]], "relaxed_in": "r²SCAN", "starting_structure": "a calculated one from the Alexandria database"}, "ground_state": {"method": "r²SCAN", "program": "our DFT code", "energy_above_hull_meV_per_atom": 96, "magnetic_order": "none"}, "run_times": {"this_property": ["Our DFT code, r²SCAN single point with Bader charges (9 atoms, 600 k-points): 22 s on 4 vCPUs (AMD EPYC)."]}}